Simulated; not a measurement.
{"formula": "Cu2Au13", "space_group": "P-1", "property": "Mössbauer parameters", "of": {"nucleus": "197Au"}, "method": {"name": "r²SCAN", "program": "dft", "known_error": "Those of linear gold(I) were 11 to 38% too small, and those of square-planar gold(III) up to 1.9 mm/s off, most of all where the measured one is near zero."}, "notes": ["Spin–orbit coupling is left out, which can move the gradients at and beside Au. In our tests it moved some heavy elements' by next to nothing, and Bi's in Bi₂Se₃ by over half.", "Where the asymmetry is near 1, the signs and Vzz's axis say little."], "caution": "Some of these results are doubtful; see the notes after them.", "values": {"sites": {"Au1": {"isomer_shift_mm_per_s": null, "quadrupole_splitting_mm_per_s": 0.51, "Vzz_1e21_V_per_m2": 4.3, "asymmetry": 0.88, "Vzz_axis": "at 66° to its shortest bond (to Au)"}, "Au2": {"isomer_shift_mm_per_s": null, "quadrupole_splitting_mm_per_s": 0.29, "Vzz_1e21_V_per_m2": 2.62, "asymmetry": 0.45, "Vzz_axis": "at 80° to its shortest bond (to Au)"}, "Au3": {"isomer_shift_mm_per_s": null, "quadrupole_splitting_mm_per_s": -0.52, "Vzz_1e21_V_per_m2": -4.85, "asymmetry": 0.22, "Vzz_axis": "at 44° to its shortest bond (to Au)"}, "Au4": {"isomer_shift_mm_per_s": null, "quadrupole_splitting_mm_per_s": -0.27, "Vzz_1e21_V_per_m2": -2.33, "asymmetry": 0.79, "Vzz_axis": "at 20° to its shortest bond (to Au)"}, "Au5": {"isomer_shift_mm_per_s": null, "quadrupole_splitting_mm_per_s": -0.35, "Vzz_1e21_V_per_m2": -2.98, "asymmetry": 0.83, "Vzz_axis": "at 39° to its shortest bond (to Au)"}, "Au6": {"isomer_shift_mm_per_s": null, "quadrupole_splitting_mm_per_s": 0.37, "Vzz_1e21_V_per_m2": 3.32, "asymmetry": 0.63, "Vzz_axis": "at 72° to its shortest bond (to Au)"}, "Au7": {"isomer_shift_mm_per_s": null, "quadrupole_splitting_mm_per_s": 0.42, "Vzz_1e21_V_per_m2": 3.79, "asymmetry": 0.48, "Vzz_axis": "towards a neighbouring Cu"}}}, "structure": {"cell": {"a": 5.008, "b": 7.032, "c": 7.617, "alpha": 71.16, "beta": 84.1, "gamma": 88.97}, "sites": [["Cu", "2i", 0.1326, 0.2675, 0.2011], ["Au", "1a", 0, 0, 0], ["Au", "2i", 0.0672, 0.1298, 0.5973], ["Au", "2i", 0.1942, 0.3995, 0.808], ["Au", "2i", 0.2653, 0.5298, 0.3965], ["Au", "2i", 0.3288, 0.6621, 0.9989], ["Au", "2i", 0.4, 0.7961, 0.6064], ["Au", "2i", 0.4564, 0.9403, 0.2007]], "relaxed_in": "r²SCAN", "starting_structure": "a calculated one from the Alexandria database"}, "ground_state": {"method": "r²SCAN", "program": "dft", "energy_above_hull_meV_per_atom": 13, "magnetic_order": "none"}, "notes_on_the_results": {"notes": ["The parameters are for atoms at rest. Velocities are for the γ ray of 77.3 keV. The splitting has the sign of eQVzz, for the ground level's tabulated quadrupole moment Q of +547 mb (Stone, IAEA, INDC(NDS)-0833, 2021). A site's number counts its element's sites in the structure's order.", "At Au1 the isomer shift comes out as −0.35 mm/s.", "At Au1, a coarser mesh of k-points changes the quadrupole splitting by 0.03 mm/s.", "At Au2 the isomer shift comes out as −0.32 mm/s.", "At Au2, a coarser mesh of k-points changes the quadrupole splitting by 0.03 mm/s.", "At Au3 the isomer shift comes out as −0.30 mm/s.", "At Au3, a coarser mesh of k-points changes the quadrupole splitting by 0.04 mm/s.", "At Au4 the isomer shift comes out as −0.49 mm/s.", "At Au4, a coarser mesh of k-points changes the quadrupole splitting by 0.03 mm/s.", "At Au5 the isomer shift comes out as −0.22 mm/s.", "At Au5, a coarser mesh of k-points changes the quadrupole splitting by 0.02 mm/s.", "At Au6 the isomer shift comes out as −0.39 mm/s.", "At Au6, a coarser mesh of k-points changes the quadrupole splitting by 0.03 mm/s.", "At Au7 the isomer shift comes out as −0.51 mm/s.", "At Au7, a coarser mesh of k-points changes the quadrupole splitting by 0.04 mm/s.", "By Löwdin's projections in the DFT code, Au1's d orbitals hold 9.77 electrons, and dxy + dx²−y² − (dxz + dyz)/2 − dz² is −0.01, with z along the axis of Vzz; Au3's d orbitals hold 9.78 electrons, and dxy + dx²−y² − (dxz + dyz)/2 − dz² is +0.01, with z along the axis of Vzz; Au7's d orbitals hold 9.78 electrons, and dxy + dx²−y² − (dxz + dyz)/2 − dz² is −0.01, with z along the axis of Vzz. These counts move charge from anions to cations, so they compare only between sites with like neighbours, and to about 0.03 electron. A positive imbalance makes Vzz more positive, but uneven p orbitals, which aren't counted, often outweigh it.", "The isomer shift is against a source in Pt, from the density at the nucleus by a straight line that is fitted to the measured shifts of 12 sites. It misses those by nearly a fifth of their range, so the shift isn't given as a value."]}, "run_times": {"this_property": ["r²SCAN single point with electric field gradients (15 atoms, 792 k-points): 2.0 min on 16 vCPUs (Intel Xeon).", "r²SCAN single point with electric field gradients on a coarser k-mesh as a check (15 atoms, 360 k-points): 82 s on 16 vCPUs (Intel Xeon).", "r²SCAN single point (15 atoms, 360 k-points): 38 s on 16 vCPUs (AMD EPYC).", "Together these used 63 vCPU-minutes."]}}